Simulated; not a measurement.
{"formula": "Fr2EuF4", "space_group": "I4/mmm", "property": "band gap", "method": {"name": "HSE06, without phonons or spin–orbit coupling", "program": "our DFT code", "known_error": "In our tests on three rock-salt chalcogenides of divalent europium, HSE06's gap was 1 to 1.5 eV narrower than the measured one, and we have no test on its other compounds."}, "notes": ["With divalent europium this gap depends on the code: VASP's is usually about 0.3 eV narrower than our DFT code's.", "HSE06 with spin–orbit coupling isn't set up here for magnets.", "Spin–orbit coupling, which is left out, may change this gap.", "The remaining notes are on the crystal's structure and ground state.", "Nearly all the compounds of Fr from which the hull is built are copies of like elements' compounds, so a missing competing phase is likelier than usual.", "r²SCAN can make the volume of a compound of divalent Eu 5% too small.", "r²SCAN can choose the wrong magnetic order in a metal."], "caution": "The crystal's structure or ground state is in some doubt; see the notes after the results.", "structure": {"cell": {"a": 4.767, "c": 15.355}, "sites": [["Fr", "4e", 0, 0, 0.35], ["Eu", "2a", 0, 0, 0], ["F", "4c", 0, 0.5, 0], ["F", "4e", 0, 0, 0.1559]], "relaxed_in": "r²SCAN", "starting_structure": "a guess, made by putting other elements into another crystal's structure, with its cell estimated from like compounds, by learned potentials and a fit to DFT's volumes"}, "values": {"band_gap_eV": 1.06, "gap_type": "direct", "valence_top_at": "Γ", "conduction_bottom_at": "Γ", "least_direct_gap_eV": 1.06, "band_gap_with_spin_orbit_eV": null}, "ground_state": {"method": "r²SCAN", "program": "our DFT code", "energy_above_hull_meV_per_atom": 2, "band_gap_eV": 0.0, "band_gap_with_spin_orbit_eV": 0.0, "magnetic_order": "ferromagnetic", "kind_of_order_is_decided_in_this_method": false}, "notes_on_the_results": {"notes": ["Both edges belong to the majority spin.", "The structure was relaxed as a metal's, since r²SCAN leaves it no gap.", "The remaining notes are on the crystal's structure and ground state.", "The magnetic order is undecided, since the lowest states are too close to rank with confidence.", "r²SCAN puts europium's filled 4f states too high, which often closes a gap, and then makes its magnetic order unreliable. In that functional the crystal's electrons nearly fill whole bands, so the real one may well be a semiconductor.", "Spin–orbit coupling takes the ground state's density of states at the Fermi level from 0.40 to 0.00 per eV per atom."]}, "run_times": {"this_property": ["Our DFT code, HSE06 single point with band energies (7 atoms, 147 k-points, bands at 4 k-points, spin-polarised): 37 s on 32 vCPUs (Intel Xeon)."]}}